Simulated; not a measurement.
{"formula": "MoOCl3", "space_group": "P2_1/c", "property": "a calculation that gave no result", "of": {"calculation": "magnetocrystalline anisotropy", "settings": {"functional": "r2SCAN", "self-consistent": false}}, "method": {"name": "magnetocrystalline anisotropy, for the crystal as relaxed in r²SCAN+U+rVV10 (U = 2.7 eV on Mo)", "program": "dft"}, "notes": ["The remaining notes are on the crystal's structure and ground state.", "A real form can lie above another if it is made at high pressure or temperature. DFT can also misrank two forms, as r²SCAN puts rutile above anatase, and hcp Co above bcc.", "r²SCAN+U+rVV10 can choose the wrong magnetic order, or give one to a crystal that really has none.", "A U can give moments to a compound with one d electron that really has none, as it does the metal SrVO₃, and VO₂, whose ions really pair."], "caution": "The crystal's structure or ground state is in some doubt; see the notes after the results.", "structure": {"cell": {"a": 5.664, "b": 13.389, "c": 6.04, "beta": 92.32}, "sites": [["Mo", "4e", 0.0132, 0.1585, 0.3077], ["O", "4e", 0.1795, 0.5767, 0.1056], ["Cl", "4e", 0.1917, 0.6908, 0.5557], ["Cl", "4e", 0.2739, 0.1829, 0.6162], ["Cl", "4e", 0.289, 0.0622, 0.1413]], "relaxed_in": "r²SCAN+U+rVV10 (U = 2.7 eV on Mo)", "starting_structure": "a measured one from the Crystallography Open Database"}, "ground_state": {"method": "r²SCAN+U+rVV10", "program": "dft", "energy_above_hull_meV_per_atom": 27, "magnetic_order": "antiferromagnetic", "kind_of_order_is_decided_in_this_method": false}, "notes_on_the_results": {"notes": ["The anisotropy is not settled, since second variation couldn't be solved, and self-consistent runs alone aren't made for an order of so low a symmetry. The finest k-mesh has 24 points, with a smearing of 0.05 eV.", "The remaining notes are on the crystal's structure and ground state.", "The crystal lies 27 meV per atom above another structure of this formula, one from our own calculations in space group P-42_1m.", "The magnetic order is undecided, since the lowest states are too close to rank with confidence.", "The gap depends on the order: in r²SCAN+U+rVV10 and on the same k-points, another state, with a net moment of 1.0 μB per formula unit, has a gap that is 0.06 eV narrower.", "The gap in r²SCAN+U+rVV10 may be too narrow, but a U on Mo or W can also open a gap in a crystal that is really a metal."]}, "run_times": {"this_calculation": ["r²SCAN single point with force-theorem magnetic anisotropy, stopped by an error (20 atoms, 24 k-points, spin-polarised): 92 s on 16 vCPUs (AMD EPYC).", "r²SCAN single point (20 atoms, 24 k-points, spin-polarised): 1.9 min on 4 vCPUs (AMD EPYC).", "pymatgen, Ewald sums of magnetic dipoles: 1 s on 4 vCPUs (AMD EPYC).", "Together these used 32 vCPU-minutes."]}}